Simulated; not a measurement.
{"formula": "LaPd9Bi2", "space_group": "P4/mmm", "property": "Bader charges", "method": {"name": "r²SCAN, with Bader's analysis of the density", "program": "our DFT code", "known_error": "In our tests on over 100 crystals, our DFT code's and VASP's mean charges of an element differed by 0.01 e in the median, and by about 0.3 e at most, in perchlorates, where our DFT code's match a calculation with all the electrons."}, "notes": ["Sites are numbered by element in the order of the structure's list, and are given only where an element's atoms differ by 0.05 e or more.", "A Bader charge is not an oxidation state: in a salt it's usually smaller, and in an alloy it also counts how the atoms share the space.", "Our own script averages the atoms' charges, and gives any maximum of the density on a bond between two like atoms of a non-metal or metalloid to those atoms.", "Electrons between the atoms, as in an electride, count as an atom's unless the density has a maximum there.", "The values leave out spin–orbit coupling."], "values": {"mean_charges_e": {"La": 1.47, "Pd": -0.31, "Bi": 0.66}, "charges_of_unlike_sites_e": {"Pd1": -0.48, "Pd2": -0.22, "Pd3": -0.22, "Pd4": -0.36}, "mean_basin_volumes_Å3": {"La": 17.9, "Pd": 17.3, "Bi": 19.0}}, "structure": {"cell": {"a": 4.155, "c": 12.28}, "sites": [["La", "1a", 0, 0, 0], ["Pd", "1c", 0.5, 0.5, 0], ["Pd", "2e", 0, 0.5, 0.5], ["Pd", "2h", 0.5, 0.5, 0.34], ["Pd", "4i", 0, 0.5, 0.1732], ["Bi", "2g", 0, 0, 0.3352]], "relaxed_in": "r²SCAN", "starting_structure": "a calculated one from the Alexandria database"}, "ground_state": {"method": "r²SCAN", "program": "our DFT code", "energy_above_hull_meV_per_atom": 34, "magnetic_order": "none"}, "run_times": {"this_property": ["Our DFT code, r²SCAN single point with Bader charges (12 atoms, 432 k-points): 37 s on 4 vCPUs (AMD EPYC)."]}}